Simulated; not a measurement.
{"step": "cyclo[C(O)CCH2CHCHCCHCH]* + O* → cyclo[C(O)CCHCHCHCCHCH]* + OH*", "face": "Rh(100)", "about": "Part of a network of reactions for the thermal atomic layer deposition of Rh on itself. The slab was cut from the crystal at rev-vdW-DF2's lattice (a = 3.811 Å), and is 7.6 Å thick, with its lowest 60% of atoms held. In rev-vdW-DF2 its surface energy is 14% above that of the lowest face that was tried, (111). In rev-vdW-DF2's tests of this slab with Cl, CO and an adatom, a finer k-mesh than the energies' moved an energy of adsorption by up to 0.01 eV (0.6%), a wider cell (where the site was the same) by 0.007 eV (0.4%), and more held layers by 0.02 eV (1.1%), where the percentages are of those energies' mean size.", "method": "Plane-wave PAW DFT in our DFT code. rev-vdW-DF2 made the structures and vibrations, from starts that learned potentials proposed, and r²SCAN+rVV10, optB88-vdW and RPBE are single points on those structures. optB88-vdW is close kin to rev-vdW-DF2, so their agreement shows little, and RPBE has no dispersion, so it binds large fragments too weakly. A star marks what is adsorbed. Each fragment is alone in its cell on a clean face, where a film that grows is crowded and rough. Energies are electronic, with no zero-point energy unless they say so. The slab is Rh125, with its lowest 75 atoms held, in a cell of 1.82 nm² by 25 Å, with a dipole correction. Its k-mesh is 2×2 shifted for structures and 3×3 shifted for energies, which are extrapolated from a Gaussian smearing of 0.2 eV. Each energy had a search for lower electronic states. rev-vdW-DF2's also tested for a magnet, and the other methods have spin only where it found one. Wavenumbers are with the slab held still, so by the reduced mass the stretch of a bond to one of its atoms is too low, by up to about half where that atom is much the lighter. Reactants and products are each at their lowest found, and apart, from runs that aren't among those timed here. Atoms count as bonded within 1.22 times the sum of their covalent radii plus 0.1 Å, and hollows of different stacking aren't told apart.", "search": "The learned potential PET-MAD began 18 scans and 40 guesses with the bonds half made, and refined the lowest, which it also tried at 24 other places. Another learned potential climbed from 32 copies of the lowest tops. DFT tried 3 of the lowest paths, and a lower one may exist. Moves between sites and conformers are taken to be faster than the step. One calculator jumped between all these structures, which is the likely cause of any warning on its trajectory's energy.", "known_errors": ["Against 15 barriers of small molecules on Ru, Rh, Ir and NiAl, derived from measurements (three are those of functionals that match molecular beams, one of them RPBE), the mean absolute error was 0.41 eV (46% of the mean size) in rev-vdW-DF2, 0.50 (55%) in r²SCAN+rVV10, 0.35 (39%) in optB88-vdW and 0.16 (18%) in RPBE. On average rev-vdW-DF2 put the 7 from the gas 0.56 eV (77%) too low, the 5 splittings on the surface 0.29 eV (31%) too low and the 3 recombinations 0.28 eV (22%) too high. In rev-vdW-DF2, 29 differences between them of over 0.2 eV (0.87 on average) were 58% off, and 86% had the right sign. So rev-vdW-DF2 missed our pass mark (0.2 eV and 25%, with differences under 50% off and 85% right in sign). RPBE met it. Trends between faces are barely tested. No measured case had a halogen, a precursor or a large ligand, or was on Mo or a silicide.", "A random 162 steps were searched again on PET-MAD alone, about three times as hard and from another seed. In rev-vdW-DF2 its top was over 0.1 eV lower (about 14% of a typical barrier) in 24, and that much higher in 11. Only 10 of the lower ones were converged saddles that lead to the products, and those were at most 0.5 eV lower.", "As a test of the program alone, VASP made r²SCAN+rVV10 single points on the same structures for 1099 steps of smaller fragments without spin. Its barriers differed from our DFT code's by a mean 0.004 eV (0.6% of their mean size), and by at most 0.03."], "outcome": "The top is a saddle that was converged on DFT's forces, with a negative curvature along its mode. DFT relaxations from its two sides gave the structures before and after it. Those could stop at 0.05 eV/Å, so either may be a shelf and no true minimum.", "top_above_the_reactants_eV": {"rev-vdW-DF2": 0.98, "r²SCAN+rVV10": 1.14, "optB88-vdW": 0.99, "RPBE": 0.84, "range": "0.30 eV, 30% of their mean size (0.16 eV without RPBE)"}, "reaction_energy_eV": {"rev-vdW-DF2": -0.08, "r²SCAN+rVV10": -0.08, "optB88-vdW": -0.06, "RPBE": -0.12, "range": "0.06 eV, of values near zero (0.02 eV without RPBE)", "signs": "agree"}, "rates": {"about": "By transition-state theory, at kT/h over the highest in free energy of the top and the two sides, with no tunnelling, diffusion or count of equivalent paths. Where two fragments meet, a constant is per site, and is to be multiplied by both coverages. The adsorbate's atoms vibrate harmonically on a rigid slab, with imaginary modes and those under 50 cm⁻¹ raised to that, which understates the entropy of what is loosely bound.", "°C": [200, 300, 400], "forward": {"rev-vdW-DF2_zero_point_change_to_the_top_eV": -0.14, "rev-vdW-DF2_prefactor_over_the_top_at_300_°C_per_s": "6.5e+12", "log10_rate_constant_per_s": {"rev-vdW-DF2": [3.8, 5.4, 6.6], "r²SCAN+rVV10": [2.0, 3.9, 5.3], "optB88-vdW": [3.6, 5.3, 6.4], "RPBE": [5.3, 6.6, 7.6], "range": [3.3, 2.7, 2.3], "range_without_RPBE": [1.8, 1.5, 1.3]}}, "backward": {"rev-vdW-DF2_zero_point_change_to_the_top_eV": -0.13, "rev-vdW-DF2_prefactor_over_the_top_at_300_°C_per_s": "3.5e+12", "log10_rate_constant_per_s": {"rev-vdW-DF2": [2.6, 4.3, 5.6], "r²SCAN+rVV10": [0.8, 2.9, 4.3], "optB88-vdW": [2.7, 4.4, 5.6], "RPBE": [3.6, 5.2, 6.3], "range": [2.8, 2.3, 2.0], "range_without_RPBE": [1.9, 1.5, 1.3]}}}, "in_rev-vdW-DF2": {"apart": {"cyclo[C(O)CCH2CHCHCCHCH]*": "O to 2 Rh; C to 1 Rh (×3); C to 2 Rh (×2)", "O*": "O to 4 Rh", "OH*": "O to 2 Rh", "cyclo[C(O)CCHCHCHCCHCH]*": "O to 2 Rh; C to 1 Rh (×2); C to 2 Rh (×3)"}, "along_the_path": {"before": {"eV_against_the_top_on_the_structures_mesh": -0.53, "parting_C4–H5_Å": 1.1, "forming_H5–O16_Å": 2.18, "bonded": "O to 1 Rh; C to 2 Rh (×4); C to 1 Rh; O to 2 Rh"}, "top": {"eV_against_the_top_on_the_structures_mesh": 0.0, "parting_C4–H5_Å": 1.37, "forming_H5–O16_Å": 1.22, "bonded": "O to 1 Rh; C to 2 Rh (×4); C to 1 Rh; O to 2 Rh"}, "after": {"eV_against_the_top_on_the_structures_mesh": -0.66, "parting_C4–H5_Å": 2.22, "forming_H5–O16_Å": 0.99, "bonded": "O to 1 Rh; C to 2 Rh (×3); C to 1 Rh (×3); O to 2 Rh"}}, "at_the_top": {"bonds_to_the_slab_Å": {"O1–Rh(s)": [2.07], "C2–Rh(s)": [2.44, 2.49], "C3–Rh(s)": [2.05, 2.06], "C11–Rh(s)": [2.03, 2.06], "C12–Rh(s)": [2.29, 2.48], "C14–Rh(s)": [2.11], "O16–Rh(s)": [1.97, 1.99]}, "own_bonds_Å": {"O1–C2": 1.31, "C2–C3": 1.5, "C3–C4": 1.49, "C4–H5": 1.37, "C4–C7": 1.44, "C7–C9": 1.37, "C9–C11": 1.47, "C11–C12": 1.49, "C2–C14": 1.46, "C12–C14": 1.45, "H5–O16": 1.22}, "bader_charge_e": -1.24, "bader_charges_e": {"O1": -1.01, "C2": 0.67, "C3": -0.19, "C4": -0.12, "C7": -0.01, "C9": -0.04, "C11": -0.17, "C12": -0.12, "C14": -0.09, "O16": -0.83}, "work_function_eV": {"clean": 5.37, "with_it": 4.95}, "d_band_centre_of_the_bonded_atoms_when_clean_eV": -1.69, "largest_move_of_a_slab_atom_Å": 0.12, "wavenumbers_cm-1": "1276i 122 138 155 175 230 301 312 327 353 362 374 387 437 455 491 525 588 610 630 649 672 759 797 819 862 882 920 937 967 1030 1053 1101 1154 1157 1188 1229 1233 1274 1288 1332 1354 1470 2869 2983 3039 3062 3067", "structure_Å": "O1 0.00 0.00 2.13; C2 -0.64 -1.12 1.93; C3 -2.11 -1.09 1.60; C4 -3.03 -1.23 2.76; H5 -4.26 -1.07 2.17; H6 -3.01 -0.41 3.49; C7 -3.29 -2.55 3.30; H8 -3.89 -2.59 4.22; C9 -2.92 -3.73 2.72; H10 -3.26 -4.68 3.16; C11 -2.00 -3.80 1.58; C12 -0.55 -3.66 1.85; H13 -0.03 -4.53 2.30; C14 0.04 -2.38 2.18; H15 0.99 -2.34 2.72; O16 -5.25 -1.05 1.47; Rh(s) 0.21 0.33 0.10; Rh(s) 0.23 -2.44 0.08; Rh(s) -2.50 -2.44 0.11; Rh(s) -2.51 0.22 0.07; Rh(s) -2.50 -5.09 0.09; Rh(s) 0.19 -5.16 0.02; Rh(s) -5.22 -2.47 0.09; Rh(s) -5.22 0.35 0.07"}}, "notes": ["Whatever has over nine atoms other than H is in a wider cell than the rest. Each energy is taken against its own cell's clean slab."], "run_times": ["a search for a fragment's poses with the learned potential PET-MAD (140 atoms): 1,746 s on 16 vCPUs (Intel Xeon).", "a search for a step's saddles with the learned potential PET-MAD (141 atoms): 3,183 s on 16 vCPUs (AMD EPYC).", "rev-vdW-DF2 search for a saddle and its ends in our DFT code, with the learned potential PET-MAD choosing the steps, 2 runs (141 atoms): 1,814 to 4,076 s each on 16 vCPUs (AMD EPYC, Intel Xeon).", "rev-vdW-DF2 relaxation of a slab in our DFT code (125 atoms): 209 s on 16 vCPUs (Intel Xeon).", "a run of our DFT code that needed more memory, 2 runs (125 to 141 atoms): 334 to 912 s each on 16 vCPUs (AMD EPYC, Intel Xeon).", "rev-vdW-DF2 single point on a slab in our DFT code, with a search for lower electronic states, 2 runs (125 to 141 atoms): 405 to 1,073 s each on 32 vCPUs (AMD EPYC, Intel Xeon).", "r²SCAN+rVV10 single point on a slab in our DFT code, with a search for lower electronic states, 2 runs (125 to 141 atoms): 561 to 673 s each on 16 vCPUs (Intel Xeon).", "optB88-vdW single point on a slab in our DFT code, with a search for lower electronic states, 2 runs (125 to 141 atoms): 151 to 249 s each on 16 vCPUs (AMD EPYC, Intel Xeon).", "RPBE single point on a slab in our DFT code, with a search for lower electronic states, 2 runs (125 to 141 atoms): 183 to 285 s each on 16 vCPUs (Intel Xeon).", "rev-vdW-DF2 single point on a slab in our DFT code, with a search for lower electronic states (125 atoms): 210 s on 16 vCPUs (Intel Xeon).", "searches for saddles and their ends with a learned potential, and not DFT (141 atoms): 18 s on one shared H100.", "rev-vdW-DF2 force constants of an adsorbate by finite differences in our DFT code, 3 runs (141 atoms): 2,112 to 2,774 s each on 16 vCPUs (AMD EPYC, Intel Xeon)."]}